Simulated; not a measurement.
{"formula": "CsScSnI6", "space_group": "P312", "property": "relaxed structure and formation energy", "method": {"name": "r²SCAN+rVV10", "program": "our DFT code"}, "notes": ["A learned potential took the relaxation's first steps, and DFT finished it. No distortion of lower symmetry was looked for, except any that an order of spins or orbitals brings, so the crystal may be unstable against one.", "The values with spin–orbit coupling rest on a further run, with no atom moved. All the others leave it out. In our tests on six compounds, our DFT code and VASP differed by 0.01 eV per atom on average in the coupling's effect on the formation energy.", "The hull is built from a list of measured and predicted phases of these elements, in the same method. Most of those were relaxed by a learned potential and then loosely by DFT, which in a few left the potential's cell as it was.", "In our tests the cohesive energies of 22 transition metals missed by 0.4 eV per atom on average, and a compound carries its elements' errors in proportion.", "Our list of phases has no other structure of this formula, so none was compared.", "The gap of a halide in r²SCAN+rVV10 is typically 25 to 35% too narrow, by our tests.", "With spin–orbit coupling a gap in r²SCAN+rVV10 is usually too narrow, so it needn't be nearer the real one than the gap without."], "values": {"formation_energy_eV_per_atom": -1.178, "energy_above_hull_meV_per_atom": 57, "cohesive_energy_eV_per_atom": 3.09, "band_gap_eV": 2.28, "gap_is_direct": false, "least_direct_gap_eV": 2.29, "density_g_per_cm3": 4.01, "volume_Å3_per_atom": 48.68, "magnetic_order": "none", "formation_energy_with_spin_orbit_eV_per_atom": -1.16, "band_gap_with_spin_orbit_eV": 2.11, "least_direct_gap_with_spin_orbit_eV": 2.14, "dimensions_of_bonding": 3, "is_polar": false, "nearest_neighbours_Å": {"Sc–I": 2.89, "Sn–I": 3.14, "Cs–I": 3.76}, "neighbours": {"Cs": "6 I at 3.76 Å [CsI₆ octahedron, angles 83 to 101°]", "Sc": "6 I at 2.89 Å [ScI₆ octahedron, angles 88 to 95°]", "Sn": "6 I at 3.14 Å [SnI₆ octahedron, angles 79 to 95°]", "I": "1 Sc at 2.89 Å, 1 Sn at 3.14 Å (Sc–I–Sn 97°) and 1 Cs at 3.76 Å"}, "lowest_mixture_of_other_formulas": [{"formula": "Cs3Sc2I9", "space_group": "P6_3/mmc", "share_of_atoms": 0.518, "formation_energy_eV_per_atom": -1.636, "structure_is_from": "the Materials Project"}, {"formula": "SnI2", "space_group": "P3m1", "share_of_atoms": 0.333, "formation_energy_eV_per_atom": -0.523, "structure_is_by_analogy": true}, {"formula": "ScI3", "space_group": "R-3", "share_of_atoms": 0.148, "formation_energy_eV_per_atom": -1.437, "structure_is_by_analogy": true}], "energy_above_that_mixture_meV_per_atom": 57}, "structure": {"cell": {"a": 7.814, "c": 8.285}, "sites": [["Cs", "1a", 0, 0, 0], ["Sc", "1d", "1/3", "2/3", 0.5], ["Sn", "1f", "2/3", "1/3", 0.5], ["I", "6l", 0.0246, 0.3781, 0.294]], "relaxed_in": "r²SCAN+rVV10", "before_relaxation": {"source": "a calculated one from the Alexandria database", "space_group": "P312", "cell": {"a": 7.968, "c": 8.509}, "sites": [["Cs", "1a", 0, 0, 0], ["Sc", "1d", "1/3", "2/3", 0.5], ["Sn", "1f", "2/3", "1/3", 0.5], ["I", "6l", 0.0264, 0.3839, 0.2985]]}}, "notes_on_the_results": {"notes": ["Through its 6 I, Sc shares edges with 3 Sn. Through its 6 I, Sn shares edges with 3 Sc. That count leaves out Cs.", "The formation energy is relative to bcc Cs, hcp Sc (ferromagnetic in r²SCAN+rVV10, unlike the real metal; the moments lower that metal by about 40 meV per Sc atom), grey Sn and solid I₂.", "No moments survive from a start with parallel spins.", "The band gap is indirect, from a point near k = (0.35, −0.18, 0.4) to a point near k = (0.2, 0.2, 0). The least direct gap lies at a point near k = (0.38, −0.19, 0.33). Here k is in the reciprocal axes of the conventional cell."], "on_the_method": {"known_error": "On compounds with a large volume per atom in our tests, it missed measured formation enthalpies by 0.06 eV per atom and volumes by 1.7% on average. Its competing phases and elements may have used any of our builds. Put on one zero, their energies agreed within 0.13 meV per atom in nine of ten, but about one magnetic run in fifty ended in another state."}}, "run_times": {"relaxation_and_ground_state": ["The learned potential PET-MAD, first guess at the structure, which DFT may not use (9 atoms): 12 s on 4 vCPUs (AMD EPYC).", "Our DFT code, r²SCAN+rVV10 single point, 2 runs (9 atoms, 3×3×3 k-mesh): 14 s and 28 s (spin-polarised) on 4 vCPUs (Intel Xeon).", "Our DFT code, r²SCAN+rVV10 relaxation (9 atoms, 3×3×3 k-mesh, 8 steps): 41 s on 4 vCPUs (Intel Xeon).", "Our DFT code, r²SCAN+rVV10 relaxation (9 atoms, 5×5×5 k-mesh, 2 steps): 17 s on 16 vCPUs (Intel Xeon).", "Our DFT code, r²SCAN+rVV10 single point with band energies (9 atoms, 3×3×3 k-mesh, bands at 39 k-points): 5 s on 16 vCPUs (AMD EPYC).", "Our DFT code, r²SCAN+rVV10 single point with band energies, 2 runs (9 atoms, 3×3×3 k-mesh): 28 s (bands at 27 k-points) and 32 s (bands at 24 k-points) on 4 vCPUs (Intel Xeon).", "Our DFT code, r²SCAN+rVV10+SOC single point with band energies, 2 runs (9 atoms, 3×3×3 k-mesh): 20 s (bands at 12 k-points) and 35 s (with a search for the band edges over many further k-points) on 16 vCPUs (Intel Xeon).", "Together these used 31 vCPU-minutes."]}}